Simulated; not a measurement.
{"formula": "La2NiO3F2", "space_group": "Cccm", "property": "infrared spectrum", "method": {"name": "r²SCAN+U (U = 2.4 eV on Ni), from the harmonic vibrations at Γ and the Born charges, with those charges from Berry phases, and with the electronic permittivity in HSE06", "program": "dft", "known_error": "In our tests of r²SCAN on 200 measured infrared and Raman lines of 41 crystals, half of the frequencies were within 1.6% and nine in ten within 7%, soft ones worst, but no intensity was compared with a measurement; none of those tests was on a magnet."}, "notes": ["In our tests HSE06's electronic permittivity was 5% below the measured one in MnO, and 7 to 25% below PBEsol+U's in four oxides.", "By symmetry, the optical modes are 5Ag + 7B1g + 4B2g + 5B3g, seen in Raman spectra alone; 5B1u + 7B2u + 8B3u, seen in infrared spectra alone; and 4Au, seen in neither.", "Only a few kinds of bond are examined in naming a mode's motion, so it may also stretch others.", "The lines are at their harmonic, transverse frequencies, and a negative one is imaginary. Stability away from Γ wasn't calculated. Intensities are areas, averaged over directions and for a mole of the formula as it's written. A relative one has the largest as 100, and is null where symmetry forbids the line. Brackets give the direction of the field that is absorbed. Only the main shares of the kinetic energy are given.", "The remaining notes are on the crystal's structure and ground state.", "In our tests on oxides of divalent Mn or Ni, the gap in r²SCAN with a U was mostly too narrow, by up to 1.8 eV.", "r²SCAN+U can choose the wrong magnetic order, or give one to a crystal that really has none."], "structure": {"cell": {"a": 5.802, "b": 12.98, "c": 5.65}, "sites": [["La", "8l", 0.2153, 0.8912, 0], ["Ni", "4e", 0.25, 0.25, 0], ["O", "4a", 0, 0, 0.25], ["O", "8h", 0, 0.2265, 0.25], ["F", "8l", 0.1381, 0.4094, 0]], "relaxed_in": "r²SCAN+U (U = 2.4 eV on Ni)", "starting_structure": "a calculated one from the Open Quantum Materials Database"}, "values": {"infrared_active_lines": 20, "strongest_line_cm-1": null, "as_calculated_for_the_unstable_structure": {"strongest_line_cm-1": 310, "its_intensity_km_per_mol": 988, "total_intensity_km_per_mol": 4895, "highest_polar_longitudinal_frequency_cm-1": 585, "lines": [{"frequency_cm-1": -45, "symmetry": "B3g", "relative_intensity": null, "raman_active": true, "kinetic_energy": "La 47%, F 39%"}, {"frequency_cm-1": 93, "symmetry": "B3u (∥ a)", "relative_intensity": 2, "raman_active": false, "kinetic_energy": "La 90%"}, {"frequency_cm-1": 110, "symmetry": "B1u (∥ c)", "relative_intensity": 34, "raman_active": false, "kinetic_energy": "F 69%, La 22%"}, {"frequency_cm-1": 111, "symmetry": "B2g", "relative_intensity": null, "raman_active": true, "kinetic_energy": "La 54%, F 43%"}, {"frequency_cm-1": 115, "symmetry": "B3g", "relative_intensity": null, "raman_active": true, "kinetic_energy": "F 54%, La 33%"}, {"frequency_cm-1": 121, "symmetry": "B1g", "relative_intensity": null, "raman_active": true, "kinetic_energy": "La 95%"}, {"frequency_cm-1": 133, "symmetry": "B2u (∥ b)", "relative_intensity": 16, "raman_active": false, "kinetic_energy": "La 79%"}, {"frequency_cm-1": 140, "symmetry": "B1g", "relative_intensity": null, "raman_active": true, "kinetic_energy": "La 100%"}, {"frequency_cm-1": 140, "symmetry": "Au", "relative_intensity": null, "raman_active": false, "kinetic_energy": "F 52%, La 47%"}, {"frequency_cm-1": 148, "symmetry": "B2u (∥ b)", "relative_intensity": 18, "raman_active": false, "kinetic_energy": "Ni 42%, La 33%, F 23%"}, {"frequency_cm-1": 151, "symmetry": "B2g", "relative_intensity": null, "raman_active": true, "kinetic_energy": "F 49%, La 45%"}, {"frequency_cm-1": 168, "symmetry": "B3u (∥ a)", "relative_intensity": 4, "raman_active": false, "kinetic_energy": "Ni 67%, La 18%"}, {"frequency_cm-1": 179, "symmetry": "Ag", "relative_intensity": null, "raman_active": true, "kinetic_energy": "La 92%"}, {"frequency_cm-1": 182, "symmetry": "B1u (∥ c)", "relative_intensity": 0, "raman_active": false, "kinetic_energy": "Ni 54%, F 20%, O 19%"}, {"frequency_cm-1": 190, "symmetry": "Au", "relative_intensity": null, "raman_active": false, "kinetic_energy": "La 36%, F 35%, Ni 22%"}, {"frequency_cm-1": 191, "symmetry": "B3u (∥ a)", "relative_intensity": 0, "raman_active": false, "kinetic_energy": "Ni 65%, F 19%"}, {"frequency_cm-1": 197, "symmetry": "Ag", "relative_intensity": null, "raman_active": true, "kinetic_energy": "La 86%"}, {"frequency_cm-1": 202, "symmetry": "B3g", "relative_intensity": null, "raman_active": true, "kinetic_energy": "O 80%, La 19%"}, {"frequency_cm-1": 207, "symmetry": "B3u (∥ a)", "relative_intensity": 4, "raman_active": false, "kinetic_energy": "F 73%, Ni 24%"}, {"frequency_cm-1": 209, "symmetry": "B2u (∥ b)", "relative_intensity": 32, "raman_active": false, "kinetic_energy": "F 61%, Ni 39%"}, {"frequency_cm-1": 253, "symmetry": "B1g", "relative_intensity": null, "raman_active": true, "kinetic_energy": "F 96%"}, {"frequency_cm-1": 265, "symmetry": "Ag", "relative_intensity": null, "raman_active": true, "kinetic_energy": "F 68%, O 22%"}, {"frequency_cm-1": 270, "symmetry": "B3u (∥ a)", "relative_intensity": 51, "raman_active": false, "kinetic_energy": "F 66%, O 21%"}, {"frequency_cm-1": 281, "symmetry": "Au", "relative_intensity": null, "raman_active": false, "kinetic_energy": "Ni 72%"}, {"frequency_cm-1": 282, "symmetry": "B2u (∥ b)", "relative_intensity": 0, "raman_active": false, "kinetic_energy": "Ni 84%"}, {"frequency_cm-1": 283, "symmetry": "B2u (∥ b)", "relative_intensity": 64, "raman_active": false, "kinetic_energy": "F 50%, O 36%"}, {"frequency_cm-1": 294, "symmetry": "B2g", "relative_intensity": null, "raman_active": true, "kinetic_energy": "O 94%"}, {"frequency_cm-1": 300, "symmetry": "B1g", "relative_intensity": null, "raman_active": true, "kinetic_energy": "F 92%"}, {"frequency_cm-1": 304, "symmetry": "Ag", "relative_intensity": null, "raman_active": true, "kinetic_energy": "F 98%"}, {"frequency_cm-1": 310, "symmetry": "B1u (∥ c)", "relative_intensity": 100, "raman_active": false, "kinetic_energy": "O 87%"}, {"frequency_cm-1": 332, "symmetry": "Au", "relative_intensity": null, "raman_active": false, "kinetic_energy": "O 79%"}, {"frequency_cm-1": 333, "symmetry": "B1u (∥ c)", "relative_intensity": 15, "raman_active": false, "kinetic_energy": "O 92%"}, {"frequency_cm-1": 341, "symmetry": "B3u (∥ a)", "relative_intensity": 56, "raman_active": false, "kinetic_energy": "O 72%, Ni 20%"}, {"frequency_cm-1": 353, "symmetry": "B3g", "relative_intensity": null, "raman_active": true, "kinetic_energy": "O 93%"}, {"frequency_cm-1": 359, "symmetry": "B2u (∥ b)", "relative_intensity": 30, "raman_active": false, "kinetic_energy": "F 49%, O 47%"}, {"frequency_cm-1": 370, "symmetry": "B3g", "relative_intensity": null, "raman_active": true, "kinetic_energy": "O 100%", "motion": "stretches Ni–O"}, {"frequency_cm-1": 389, "symmetry": "B2g", "relative_intensity": null, "raman_active": true, "kinetic_energy": "O 97%"}, {"frequency_cm-1": 395, "symmetry": "Ag", "relative_intensity": null, "raman_active": true, "kinetic_energy": "O 63%, F 26%"}, {"frequency_cm-1": 424, "symmetry": "B1g", "relative_intensity": null, "raman_active": true, "kinetic_energy": "O 93%"}, {"frequency_cm-1": 466, "symmetry": "B1u (∥ c)", "relative_intensity": 30, "raman_active": false, "kinetic_energy": "O 89%", "motion": "stretches Ni–O"}, {"frequency_cm-1": 471, "symmetry": "B3u (∥ a)", "relative_intensity": 26, "raman_active": false, "kinetic_energy": "O 78%, F 20%"}, {"frequency_cm-1": 506, "symmetry": "B3u (∥ a)", "relative_intensity": 10, "raman_active": false, "kinetic_energy": "O 94%", "motion": "stretches Ni–O"}, {"frequency_cm-1": 521, "symmetry": "B2u (∥ b)", "relative_intensity": 5, "raman_active": false, "kinetic_energy": "O 96%"}, {"frequency_cm-1": 547, "symmetry": "B1g", "relative_intensity": null, "raman_active": true, "kinetic_energy": "O 97%"}, {"frequency_cm-1": 583, "symmetry": "B1g", "relative_intensity": null, "raman_active": true, "kinetic_energy": "O 99%", "motion": "stretches Ni–O"}]}}, "ground_state": {"method": "r²SCAN+U", "program": "dft", "energy_above_hull_meV_per_atom": 108, "magnetic_order": "antiferromagnetic"}, "notes_on_the_results": {"notes": ["No line or strength counts as a value, since the structure is unstable.", "The Born charges, as means over directions and each element's atoms, are 4.12 for La, 1.98 for Ni, −2.43 for O and −1.46 for F. A line's dipole needn't follow from the mean Born charges, since their principal values run from 1.59 to 2.28 for Ni, from −3.00 to −1.96 for O and from −1.74 to −1.12 for F.", "An imaginary frequency means that in r²SCAN+U the crystal would distort along that vibration. Moving the atoms along the vibration at 45i cm⁻¹ would lower the space group to C2/c."]}, "run_times": {"this_property": ["r²SCAN+U finite-difference Γ-point phonons with their ground state (16 atoms, 48 k-points, spin-polarised): 14 min on 16 vCPUs (AMD EPYC).", "r²SCAN+U single point with Berry-phase polarisation, 6 runs (16 atoms, 4×4×4 k-mesh, spin-polarised): 1.9 to 2.6 min each on 4 vCPUs (AMD EPYC), summing to 14 min.", "r²SCAN+U single point with Berry-phase polarisation, 10 runs (16 atoms, 4×4×4 k-mesh, spin-polarised): 54 to 70 s each on 16 vCPUs (AMD EPYC), summing to 9.8 min.", "HSE06 single point (16 atoms, 16 k-points, spin-polarised): 26 s on 16 vCPUs (AMD EPYC).", "HSE06 DFPT permittivity and Born charges with their ground state (16 atoms, 16 k-points, spin-polarised): 13 min on 16 vCPUs (AMD EPYC).", "Together these used 11 vCPU-hours."]}}